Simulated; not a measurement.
{"material": "amorphous SiO₂/largely crystalline HfO₂ with an oxide layer of 75% Y and 25% Ga", "family": "dipole layers between amorphous silica and largely crystalline hafnia", "design": {"dopant": "Ga", "codopant": "Y", "share": 75}, "added_cations_1e14_per_cm2": {"Ga": 1.81, "Y": 5.44}, "method": "Learned potentials made this structure. NEP89 quenched the two films, and PET-MAD relaxed them, and then, with every mass set to 25 u, melted the middle of the stack at 5000 K, held it at 3200 K for 4.5 ps, cooled it to 1400 K in 9 ps and then to 100 K, and relaxed it. r²SCAN at 500 eV (PAW, Γ point, dipole correction) then relaxed it for up to 12 steps, towards 0.12 eV/Å. Atoms tagged 0 stayed where the potentials put them, and those tagged 2 moved as one body. The undoped stacks' and crystalline oxides' values were calculated beforehand in the DFT code, with the same PAW files. A threshold shift is the vacuum step of a blank, which is the same stack with a layer of HfO₂, less this stack's.", "check_against_measurements": "This method missed its check: for six elements, differences between mean shifts were 0.32 V off, where 0.25 was allowed and predicting no change gives 0.44. That supports a large change's direction, and not its size. The other quantities are unchecked. No measured shift was compared for Ga. Measured with Y alone, in other stacks: −0.14 V for 0.1 nm of its oxide, and −0.22 V for 0.7 nm (Zheng et al., IEEE Transactions on Electron Devices, 2022).", "limits": "There is no silicon channel, gate metal or fixed charge, and the layer was put at the interface by hand. The potentials have no explicit long-range electrostatics. PET-MAD's energies favour large dipoles more than r²SCAN's do, so it probably exaggerates differences between layers. The slab's free faces can set its gap. The melt's height is fixed by an assumed volume for each oxide, which the added thickness mostly repeats.", "note": "This is one small glass. Its step scatters from glass to glass by 0.6 to 1.2 V, depending on the layer, so only the mean of many is a prediction. A state's shares are as the DFT code divides it among the atoms, and another division would give other shares.", "zero_of_the_shifts": "The blank only adds HfO₂ to HfO₂, which should shift nothing, yet its vacuum step lies 0.26 ± 0.05 V from that of the stack with no layer, for an unknown cause. So the zero of these shifts is unsure by about that much, and those from the blank were mostly more negative than the measured ones. This layer's mean shift is negative from the blank and positive from the stack with no layer, so the calculation doesn't show which way it moves a threshold.", "threshold_shift_of_all_cells_V": {"mean": -0.229, "standard_error": 0.067, "cells": 128, "mean_from_the_stack_with_no_layer": 0.036}, "r2SCAN": {"vacuum_step_hafnia_less_silica_eV": -2.416, "slab_gap_eV": 3.904, "highest_filled_state_shares": {"Si": 0.01, "O": 0.95, "Hf": 0.03, "Y": 0.01, "Ga": 0.0}, "lowest_empty_state_shares": {"Si": 0.0, "O": 0.39, "Hf": 0.6, "Y": 0.0, "Ga": 0.0}, "threshold_shift_V": 0.111, "largest_force_left_eV_per_angstrom": 0.055, "dopants": {"Ga": {"effective_coordination_number": 3.96, "oxygen_bond_angstrom": 1.875, "share_of_its_oxygens_on_Si": 0.12, "share_of_its_oxygens_on_Hf": 0.88}, "Y": {"effective_coordination_number": 6.03, "oxygen_bond_angstrom": 2.31, "share_of_its_oxygens_on_Si": 0.34, "share_of_its_oxygens_on_Hf": 0.76}}, "Si_O_Si_bridges": 42, "oxygens_on_one_Si": 12, "O_O_bonds": 0}, "structure_from_the_learned_potentials": {"cell_angstrom": [10.5, 10.5, 29.0], "elements": "Si O Si Si Si O O Si O O Si O O O O O Si O Si O O O O Si O Si Si O O O O Si O O O Si Si Si O O O Si Si Si Si O Si O O O O O O Si O O Si O O O O O O O O O Si O O Si O O Hf Hf O O O O Hf O Hf O O O O O O O Hf O O O O Hf Hf O O O Hf Hf O O Hf Hf O O O Hf O O O O O O O Hf Hf O Hf O O O O O O O O Hf O Hf O Hf Hf O O Hf O Hf O Hf O Hf Hf O O O O O O O O Y Ga Y O O Y Ga Y O O Y Y O", "tags": "00010100000110000111010101100011010000111011011010101100001101001110101121222121112211121121222212212221221122112221221111221112121121122122111111111111111111111111", "positions_angstrom": [[4.517, 4.554, 6.093], [3.075, 4.313, 6.786], [4.161, 9.939, 6.11], [7.13, 8.963, 12.216], [8.043, 7.101, 6.176], [4.152, 0.508, 10.162], [4.951, 3.144, 5.436], [3.866, 0.668, 8.591], [1.1, 3.578, 8.453], [8.564, 9.489, 8.541], [5.426, 1.963, 6.453], [9.998, 0.448, 10.162], [8.637, 2.76, 15.3], [9.339, 2.092, 8.181], [1.422, 2.11, 6.346], [8.844, 5.83, 5.579], [1.598, 0.598, 6.926], [6.595, 9.986, 13.326], [4.563, 3.177, 14.368], [7.708, 9.904, 11.005], [9.036, 8.365, 6.237], [4.147, 6.168, 11.545], [6.899, 2.22, 7.019], [5.042, 7.226, 15.56], [2.257, 0.732, 8.405], [4.926, 7.27, 10.682], [9.01, 9.682, 10.071], [7.51, 6.721, 7.673], [4.508, 1.939, 7.807], [8.569, 0.456, 6.284], [0.47, 8.225, 13.293], [9.86, 7.799, 12.187], [5.689, 4.797, 7.2], [0.078, 5.94, 14.765], [2.621, 10.382, 5.89], [6.006, 6.187, 7.972], [9.541, 4.578, 6.294], [8.461, 1.982, 6.8], [3.84, 8.424, 10.309], [5.639, 6.373, 9.527], [9.833, 8.414, 10.687], [9.264, 9.726, 7.074], [3.854, 5.781, 13.057], [0.69, 5.695, 13.279], [1.624, 3.633, 6.9], [0.932, 2.139, 11.54], [0.562, 0.576, 11.374], [5.227, 0.574, 5.638], [6.079, 7.936, 11.586], [0.638, 4.596, 6.035], [0.326, 4.066, 13.13], [5.017, 7.252, 7.251], [1.812, 10.112, 11.056], [3.417, 9.83, 11.055], [9.304, 4.631, 7.928], [4.519, 5.859, 5.102], [5.155, 7.275, 5.625], [0.322, 10.137, 7.119], [2.615, 8.427, 19.468], [5.346, 3.397, 18.116], [6.736, 7.377, 5.241], [5.983, 0.589, 18.335], [4.384, 8.617, 5.203], [4.37, 9.854, 7.749], [4.785, 6.728, 14.042], [9.872, 3.814, 10.372], [10.192, 3.172, 11.836], [8.979, 3.137, 5.778], [10.284, 6.237, 12.045], [10.008, 3.449, 8.813], [4.244, 4.229, 13.192], [8.374, 8.068, 12.823], [3.691, 2.821, 22.378], [10.317, 3.955, 15.494], [8.934, 1.41, 21.893], [3.693, 1.448, 23.852], [1.944, 3.938, 22.076], [5.094, 8.708, 18.416], [0.192, 2.824, 22.374], [7.699, 8.566, 17.64], [5.727, 9.885, 19.942], [3.328, 2.105, 14.543], [5.439, 1.41, 21.892], [3.689, 6.708, 23.823], [1.483, 5.153, 18.755], [1.213, 7.66, 17.254], [9.113, 5.098, 16.598], [1.946, 9.195, 22.064], [5.568, 4.325, 19.89], [3.931, 0.846, 16.787], [7.191, 4.269, 23.897], [1.857, 3.892, 15.802], [3.688, 4.266, 23.898], [0.194, 8.078, 22.344], [5.439, 5.416, 23.462], [8.94, 3.936, 22.081], [0.236, 8.817, 20.255], [3.697, 9.504, 23.882], [8.944, 0.154, 23.47], [1.07, 7.079, 19.098], [5.439, 3.936, 22.086], [0.193, 4.269, 23.891], [7.194, 8.075, 22.348], [2.122, 1.8, 16.2], [0.19, 6.708, 23.816], [5.437, 6.663, 21.87], [8.171, 2.359, 17.882], [8.622, 1.75, 19.694], [5.448, 9.193, 22.067], [1.944, 6.668, 21.866], [5.756, 2.144, 13.966], [4.622, 5.906, 18.969], [7.188, 1.45, 23.854], [0.196, 9.506, 23.882], [0.193, 1.45, 23.843], [8.819, 8.963, 19.431], [3.695, 8.076, 22.346], [7.188, 6.709, 23.825], [4.281, 1.765, 18.574], [7.101, 2.928, 20.322], [7.476, 0.448, 15.86], [1.753, 0.245, 18.138], [8.935, 6.665, 21.867], [7.198, 9.505, 23.888], [7.604, 0.016, 20.228], [3.995, 3.037, 20.266], [3.856, 0.243, 20.012], [1.943, 5.416, 23.455], [7.008, 8.086, 20.161], [7.189, 2.822, 22.379], [0.017, 2.6, 20.113], [6.288, 6.989, 18.433], [8.941, 5.416, 23.457], [0.166, 2.66, 17.222], [9.596, 7.194, 18.692], [5.446, 0.154, 23.471], [1.947, 1.412, 21.891], [9.275, 1.075, 16.612], [8.944, 9.193, 22.065], [1.947, 0.154, 23.468], [4.945, 4.03, 15.694], [1.879, 10.219, 19.977], [0.63, 9.883, 14.387], [2.421, 10.013, 15.232], [8.812, 2.603, 12.35], [9.447, 0.168, 18.503], [2.269, 5.974, 13.295], [2.618, 2.81, 18.008], [10.272, 0.185, 12.75], [9.84, 9.504, 15.816], [0.377, 1.341, 15.2], [7.18, 4.012, 16.821], [6.488, 9.853, 16.941], [7.762, 1.395, 13.665], [6.269, 6.511, 16.388], [3.677, 6.948, 16.384], [9.647, 7.299, 16.436], [0.951, 3.398, 18.745], [4.566, 0.146, 14.323], [7.123, 5.244, 18.817], [3.846, 9.862, 12.574], [3.078, 9.025, 17.18], [3.406, 4.871, 17.177], [5.25, 8.892, 15.723]]}, "structure_after_r2SCAN": {"cell_angstrom": [10.5, 10.5, 29.0], "elements": "Si O Si Si Si O O Si O O Si O O O O O Si O Si O O O O Si O Si Si O O O O Si O O O Si Si Si O O O Si Si Si Si O Si O O O O O O Si O O Si O O O O O O O O O Si O O Si O O Hf Hf O O O O Hf O Hf O O O O O O O Hf O O O O Hf Hf O O O Hf Hf O O Hf Hf O O O Hf O O O O O O O Hf Hf O Hf O O O O O O O O Hf O Hf O Hf Hf O O Hf O Hf O Hf O Hf Hf O O O O O O O O Y Ga Y O O Y Ga Y O O Y Y O", "tags": "00010100000110000111010101100011010000111011011010101100001101001110101121222121112211121121222212212221221122112221221111221112121121122122111111111111111111111111", "positions_angstrom": [[4.517, 4.554, 6.093], [3.075, 4.313, 6.786], [4.161, 9.939, 6.11], [7.304, 8.568, 12.266], [8.043, 7.101, 6.176], [4.18, 0.409, 10.148], [4.951, 3.144, 5.436], [3.866, 0.668, 8.591], [1.1, 3.578, 8.453], [8.564, 9.489, 8.541], [5.426, 1.963, 6.453], [10.1, 0.15, 10.215], [8.847, 2.223, 15.34], [9.339, 2.092, 8.181], [1.422, 2.11, 6.346], [8.844, 5.83, 5.579], [1.598, 0.598, 6.926], [6.821, 9.537, 13.444], [4.77, 2.749, 14.387], [7.828, 9.558, 11.069], [9.036, 8.365, 6.237], [4.218, 5.903, 11.606], [6.899, 2.22, 7.019], [5.225, 6.687, 15.648], [2.257, 0.732, 8.405], [4.988, 7.045, 10.771], [9.092, 9.414, 10.06], [7.51, 6.721, 7.673], [4.508, 1.939, 7.807], [8.569, 0.456, 6.284], [0.69, 7.916, 13.099], [10.044, 7.436, 12.058], [5.689, 4.797, 7.2], [0.195, 5.56, 14.772], [2.621, 10.382, 5.89], [6.006, 6.187, 7.972], [9.541, 4.578, 6.294], [8.461, 1.982, 6.8], [3.974, 8.257, 10.399], [5.656, 6.25, 9.531], [9.914, 8.077, 10.565], [9.264, 9.726, 7.074], [3.997, 5.369, 13.091], [0.81, 5.311, 13.292], [1.624, 3.633, 6.9], [0.964, 1.901, 11.504], [0.652, 0.32, 11.426], [5.227, 0.574, 5.638], [6.183, 7.587, 11.703], [0.638, 4.596, 6.035], [0.344, 3.708, 13.162], [5.017, 7.252, 7.251], [1.943, 9.902, 11.142], [3.56, 9.698, 11.076], [9.304, 4.631, 7.928], [4.519, 5.859, 5.102], [5.155, 7.275, 5.625], [0.322, 10.137, 7.119], [2.778, 7.769, 19.494], [5.53, 2.691, 18.171], [6.736, 7.377, 5.241], [6.108, -0.089, 18.384], [4.384, 8.617, 5.203], [4.37, 9.854, 7.749], [4.929, 6.273, 14.114], [9.887, 3.663, 10.4], [10.207, 2.902, 11.805], [8.979, 3.137, 5.778], [10.486, 5.873, 12.004], [10.008, 3.449, 8.813], [4.448, 3.823, 13.215], [8.577, 7.652, 12.758], [3.888, 2.082, 22.437], [10.482, 3.488, 15.504], [9.131, 0.671, 21.952], [3.89, 0.71, 23.912], [2.141, 3.2, 22.135], [5.248, 8.006, 18.549], [0.389, 2.085, 22.433], [7.879, 7.983, 17.694], [5.902, 9.208, 20.004], [3.535, 1.674, 14.576], [5.637, 0.671, 21.951], [3.886, 5.97, 23.883], [1.659, 4.548, 18.79], [1.356, 7.103, 17.272], [9.258, 4.568, 16.608], [2.143, 8.457, 22.123], [5.766, 3.616, 19.929], [4.102, 0.301, 16.771], [7.389, 3.53, 23.956], [2.0, 3.416, 15.835], [3.885, 3.528, 23.958], [0.392, 7.34, 22.404], [5.637, 4.678, 23.521], [9.137, 3.197, 22.141], [0.415, 8.164, 20.321], [3.894, 8.766, 23.942], [9.141, -0.585, 23.529], [1.222, 6.47, 19.089], [5.636, 3.198, 22.146], [0.391, 3.53, 23.95], [7.391, 7.336, 22.408], [2.318, 1.314, 16.182], [0.388, 5.97, 23.875], [5.634, 5.925, 21.929], [8.371, 1.754, 17.947], [8.827, 1.1, 19.732], [5.646, 8.454, 22.126], [2.141, 5.93, 21.925], [5.981, 1.719, 14.038], [4.825, 5.221, 19.036], [7.386, 0.712, 23.913], [0.393, 8.768, 23.942], [0.39, 0.711, 23.903], [9.008, 8.342, 19.486], [3.893, 7.337, 22.405], [7.386, 5.97, 23.884], [4.397, 1.087, 18.625], [7.304, 2.245, 20.39], [7.659, -0.062, 15.933], [2.017, -0.324, 18.273], [9.133, 5.926, 21.926], [7.395, 8.767, 23.947], [7.788, -0.631, 20.248], [4.17, 2.338, 20.326], [4.048, -0.436, 20.106], [2.14, 4.678, 23.514], [7.224, 7.409, 20.222], [7.386, 2.084, 22.439], [0.23, 1.935, 20.163], [6.472, 6.338, 18.506], [9.138, 4.678, 23.516], [0.344, 2.117, 17.245], [9.747, 6.58, 18.721], [5.644, -0.584, 23.53], [2.144, 0.674, 21.95], [9.478, 0.516, 16.648], [9.141, 8.455, 22.124], [2.144, -0.584, 23.528], [5.118, 3.559, 15.751], [2.082, 9.548, 20.078], [0.813, 9.428, 14.374], [2.595, 9.487, 15.238], [8.845, 2.281, 12.307], [9.664, -0.457, 18.532], [2.405, 5.493, 13.365], [2.8, 2.242, 18.022], [10.389, -0.091, 12.818], [10.028, 8.982, 15.792], [0.578, 0.832, 15.234], [7.354, 3.386, 16.858], [6.717, 9.278, 16.975], [7.991, 0.955, 13.654], [6.465, 5.968, 16.446], [3.874, 6.391, 16.487], [9.766, 6.791, 16.471], [1.129, 2.785, 18.788], [4.802, -0.3, 14.423], [7.301, 4.57, 18.86], [4.08, 9.756, 12.566], [3.242, 8.466, 17.209], [3.589, 4.305, 17.255], [5.431, 8.355, 15.82]]}, "run_times": ["melt and quench of 2 cells with the learned potential PET-MAD, 64 runs (164 atoms): 2,831 to 5,038 s each on 4 vCPUs (AMD EPYC, Intel Xeon).", "r²SCAN relaxation, 128 runs (164 atoms): 103 to 878 s each on 16 vCPUs (AMD EPYC, Intel Xeon).", "HSE06 single point, 4 runs (164 atoms): 434 to 702 s each on 16 vCPUs (AMD EPYC, Intel Xeon)."]}